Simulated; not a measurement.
{"material": "amorphous Sb₁₈As₈Te₄₇Se₂₇", "family": "infrared chalcogenide glasses", "design": {"base": "Te", "second": "As", "second_percent": 8, "third": "Se", "third_percent": 27, "fourth": "Sb", "fourth_percent": 18}, "nominal_atomic_percent": {"As": 8.0, "Sb": 18.0, "Se": 27.0, "Te": 47.0}, "method": "One cell of this glass, which learned potentials quenched from the melt and DFT then relaxed. One cell's values scatter about the glass's. The melts were cooled under a load, which was chosen to bring six trial glasses near their measured densities. So fast a quench leaves more disorder than a real glass has, and the composition may really crystallise or unmix. VASP then calculated the cells in r²SCAN+rVV10 at one k-point, without spin. A learned potential proposes how the ions follow a strain or a field, and directions in which it slides are pinned. That can leave one cell's modulus a fifth too high. The moduli are Voigt's averages, an upper bound. Neighbours are counted within 0.4 Å of the sum of their covalent radii but not across four-membered rings, and their means are over the atoms. The mean bond length averages each kind of bond's median. The formation energy is from the elements' crystals and molecules, with no correction. The electrons' responses are plain r²SCAN's. The spectrum is of independent electrons on a finer mesh, with the empty bands raised by HSE06's shift. Tauc's line is fitted where α is 100,000 to 400,000 per cm. The index is at 1550 nm, from that spectrum alone. The index leaves out the defects' absorption, below the Tauc gap or under 0.25 eV in r²SCAN. A nearly gapless cell's index can be a fifth from the others'.", "check_against_measurements": {"summary": "Against measurements on chalcogenide films and glasses, this method's mean error, and its root-mean-square error in a change, were: density 3% low and 4% (32 cases, and 1 with no value); Young's modulus 14% low and 20% (32 cases); index 7% high and 11% (18 cases); dielectric constant κ 4% high and 24% (8 cases, and 2 with no value); Tauc gap 22% low and 29% (27 cases). Over amorphous materials of all sorts, they were 1% high and 2% for 50 bond lengths, and 1% high and 13% for 53 coordination numbers. Between like materials the Tauc gap did no better than predicting no change. There were too few cases to judge dielectric constant κ. No formation energy or thermal conductivity was compared.", "properties": {"density": {"bar": "met", "least_change_taken_as_resolved": "10%"}, "Young's modulus": {"bar": "missed, with an error in a change of 20%, against a bar of 13% and 44% for predicting no change", "least_change_taken_as_resolved": "22%"}, "refractive index": {"bar": "missed, with an error in a change of 11%, against a bar of 3.5% and 22% for predicting no change", "least_change_taken_as_resolved": "13%"}, "mean bond length": {"bar": "missed, with an error in a change of 2.7% among films, against a bar of 2% and 22% for predicting no change", "least_change_taken_as_resolved": "4%"}, "mean coordination number": {"bar": "missed, with an error in a change of 13% (15% among films), against a bar of 10% and 69% for predicting no change", "least_change_taken_as_resolved": "17%"}}, "failed": {"Tauc gap, between like materials": "an error in a change of 29%, against a bar of 9% and 24% for predicting no change"}}, "atoms_in_the_cell": {"As": 8, "Sb": 18, "Se": 27, "Te": 47}, "density_g_per_cm3": 5.409, "youngs_modulus_gpa": 18.828, "mean_coordination": 2.42, "mean_bond_length_angstrom": 2.718, "formation_energy_ev_per_atom": 0.002, "refractive_index": 4.464, "tauc_gap_ev": 0.693, "bulk_modulus_gpa": 13.879, "shear_modulus_gpa": 7.39, "hse06_gap_between_levels_at_gamma_ev": 1.143, "failures": ["It gave no response to a field. Its ε∞ was very uneven or far too large, as a level in the gap can make it, and is left out."], "structure_from_the_learned_potential": {"cubic_cell_side_angstrom": 14.683, "positions_angstrom": {"As": [[3.894, 1.303, 10.034], [6.83, 0.646, 1.721], [12.596, 3.23, 7.134], [10.118, 8.526, 11.471], [3.036, 7.159, 9.318], [11.541, 13.137, 2.302], [1.621, 13.059, 14.33], [12.875, 14.326, 9.077]], "Sb": [[1.354, 14.55, 6.792], [6.872, 14.259, 8.469], [13.002, 11.601, 11.534], [2.922, 11.114, 2.773], [9.312, 5.878, 14.022], [12.454, 5.371, 11.114], [12.371, 8.972, 14.605], [5.56, 3.704, 0.085], [0.412, 5.946, 7.525], [2.273, 5.435, 13.608], [3.967, 8.502, 0.24], [7.325, 12.194, 5.176], [6.262, 6.564, 11.564], [10.114, 5.012, 4.872], [10.177, 11.421, 8.776], [0.72, 8.838, 4.86], [3.368, 11.131, 6.901], [0.593, 2.84, 10.12]], "Se": [[4.897, 9.441, 2.429], [12.628, 7.981, 11.914], [0.534, 6.836, 1.451], [12.477, 3.893, 4.769], [12.696, 2.572, 10.143], [1.011, 12.004, 6.26], [3.566, 6.096, 1.164], [9.758, 14.492, 8.584], [12.787, 11.938, 8.464], [12.485, 5.615, 7.887], [1.706, 11.25, 12.666], [10.384, 11.253, 11.477], [0.415, 5.373, 10.914], [12.679, 14.171, 11.475], [3.743, 12.595, 0.757], [4.137, 14.216, 8.419], [9.356, 5.956, 11.427], [0.624, 14.398, 9.295], [2.417, 0.192, 12.973], [13.366, 12.177, 3.554], [7.902, 3.333, 13.528], [5.124, 1.094, 0.163], [3.206, 8.889, 5.581], [4.4, 12.341, 4.623], [4.161, 3.973, 12.482], [6.756, 6.723, 14.135], [0.39, 3.17, 7.308]], "Te": [[9.604, 1.883, 10.046], [0.655, 6.045, 4.726], [14.18, 8.826, 7.497], [6.384, 10.594, 13.135], [5.976, 3.78, 7.345], [3.69, 7.921, 11.739], [13.07, 11.927, 14.367], [8.991, 1.225, 14.683], [7.332, 9.021, 5.494], [8.425, 14.219, 12.458], [9.569, 8.833, 14.567], [1.17, 3.317, 0.562], [1.684, 9.465, 9.136], [7.12, 0.44, 5.774], [7.264, 9.21, 10.87], [12.02, 3.296, 13.241], [12.501, 3.172, 1.356], [5.352, 7.725, 8.082], [4.192, 0.576, 4.238], [10.2, 8.485, 8.787], [6.865, 11.392, 7.844], [0.078, 1.729, 3.851], [4.049, 3.414, 3.725], [9.368, 6.696, 2.564], [4.442, 5.835, 6.076], [6.894, 6.525, 4.044], [11.351, 7.444, 5.837], [7.098, 12.618, 1.479], [6.767, 3.538, 3.134], [0.306, 1.697, 13.164], [9.426, 12.747, 0.018], [7.917, 5.708, 8.197], [6.469, 1.906, 10.423], [3.412, 3.425, 8.567], [10.181, 0.025, 3.964], [10.233, 12.093, 5.524], [9.935, 9.375, 4.112], [9.451, 3.433, 7.598], [1.844, 14.671, 2.703], [3.161, 12.128, 10.711], [12.736, 9.693, 2.863], [9.903, 2.775, 2.55], [12.594, 6.663, 1.644], [13.398, 0.214, 5.745], [1.14, 9.162, 0.321], [5.59, 12.918, 11.906], [12.768, 0.029, 0.581]]}}, "structure_relaxed_by_dft": {"cubic_cell_side_angstrom": 14.966, "positions_angstrom": {"As": [[4.218, 1.648, 10.18], [6.987, 0.664, 1.777], [12.879, 3.256, 7.148], [10.041, 8.613, 11.854], [3.085, 7.355, 9.474], [11.53, 13.716, 2.232], [1.689, 13.414, 14.426], [13.179, 14.335, 9.236]], "Sb": [[1.088, 14.633, 6.683], [6.837, 14.576, 8.465], [13.08, 11.642, 11.835], [2.762, 11.384, 2.708], [9.195, 5.923, 14.496], [12.636, 5.329, 11.532], [12.486, 8.771, 0.01], [5.575, 3.671, 0.361], [0.502, 5.981, 7.711], [2.272, 5.601, 13.838], [3.817, 8.856, 0.16], [7.484, 12.183, 5.293], [6.009, 6.191, 12.01], [10.413, 5.364, 5.161], [10.327, 11.402, 9.073], [0.807, 8.831, 4.931], [3.195, 11.622, 6.706], [0.706, 2.873, 10.06]], "Se": [[4.685, 9.639, 2.453], [13.44, 7.386, 12.971], [0.617, 7.322, 1.839], [12.653, 4.018, 4.836], [12.973, 2.248, 10.131], [0.762, 12.152, 5.897], [3.569, 6.41, 1.042], [9.978, 14.691, 8.657], [12.908, 11.867, 8.755], [12.871, 5.702, 8.01], [1.562, 11.597, 12.76], [10.455, 11.474, 11.77], [0.337, 5.254, 11.022], [13.059, 14.22, 11.649], [3.691, 12.616, 0.581], [4.236, 0.226, 8.249], [9.614, 6.065, 11.938], [0.637, 14.26, 9.224], [2.678, 0.152, 13.055], [13.341, 12.885, 3.589], [7.775, 3.345, 13.766], [5.214, 1.052, 0.274], [3.251, 9.214, 5.759], [4.396, 12.583, 4.488], [4.22, 4.174, 12.773], [6.641, 6.677, 14.539], [0.387, 3.207, 7.383]], "Te": [[10.196, 1.804, 10.017], [0.914, 6.03, 4.912], [14.595, 8.893, 7.647], [6.724, 10.634, 13.483], [6.131, 3.896, 7.759], [3.873, 8.093, 11.884], [13.218, 12.148, 14.688], [9.059, 1.302, 14.863], [7.772, 9.033, 6.042], [8.627, 14.497, 12.68], [9.674, 8.778, 0.085], [1.393, 3.359, 0.427], [1.74, 9.702, 9.273], [7.34, 0.18, 5.74], [7.498, 9.121, 11.287], [12.442, 2.952, 13.173], [12.778, 3.633, 0.905], [5.425, 7.862, 8.236], [4.299, 0.596, 4.299], [10.579, 8.455, 9.241], [6.641, 11.727, 7.946], [14.833, 1.736, 3.739], [4.358, 3.468, 3.866], [9.815, 6.906, 2.798], [4.793, 6.05, 6.124], [7.161, 6.838, 4.407], [11.803, 7.615, 6.201], [7.188, 12.925, 1.454], [6.997, 3.686, 3.024], [0.621, 1.702, 13.307], [9.503, 13.068, 14.914], [8.058, 5.752, 8.537], [6.727, 2.452, 10.246], [3.337, 3.864, 8.971], [10.374, 0.754, 3.589], [10.35, 12.195, 5.811], [10.38, 9.67, 4.438], [9.799, 3.622, 7.829], [1.853, 0.114, 2.807], [3.344, 12.134, 10.975], [12.968, 10.349, 3.121], [10.309, 3.21, 2.156], [12.962, 7.218, 2.378], [13.448, 0.434, 5.878], [0.996, 9.462, 0.39], [5.69, 12.87, 12.226], [12.974, 14.88, 0.35]]}}, "run_times": ["melt and quench on a learned NEP in LAMMPS, and an anneal on PET-MAD-S 1.6, 6 runs (100 atoms): 611 to 790 s each on 4 vCPUs (AMD EPYC).", "r²SCAN+rVV10 relaxation in VASP, 6 runs (100 atoms): 877 to 1,863 s each on 16 vCPUs (AMD EPYC, Intel Xeon).", "r²SCAN response to a field in VASP, 2 runs (100 atoms): 1,679 to 3,924 s each on 16 vCPUs (Intel Xeon).", "r²SCAN+rVV10 force constants in VASP, 2 runs (100 atoms): 594 to 1,034 s each on 16 vCPUs (AMD EPYC, Intel Xeon).", "r²SCAN+rVV10 elastic constants in VASP, 6 runs (100 atoms): 1,041 to 2,159 s each on 16 vCPUs (AMD EPYC, Intel Xeon).", "HSE06 levels in VASP, 4 runs (100 atoms): 179 to 315 s each on 16 vCPUs (AMD EPYC, Intel Xeon).", "r²SCAN optical spectrum in VASP, 4 runs (100 atoms): 403 to 1,204 s each on 16 vCPUs (AMD EPYC, Intel Xeon).", "r²SCAN response to a field in VASP, with no result, 2 runs: 91 to 10,834 s each on 16 vCPUs (AMD EPYC)."]}